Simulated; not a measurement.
{"formula": "CuCrHfS4", "space_group": "Imma", "property": "effective masses", "method": {"name": "r²SCAN without spin–orbit coupling or phonons, as the bare bands' conductivity masses, averaged over each edge's carriers at 300 K", "program": "The DFT code and BoltzTraP2 26.3.1", "known_error": "We have no test on magnets, whose masses depend strongly on the functional."}, "notes": ["A carrier's mass is the harmonic mean over directions.", "The distance to the next band is the least at one k-point, among the states within 0.1 eV of the edge.", "The moments are held in their order, which a real crystal may have lost at 300 K. Another order, even of nearly the same energy, can halve or double a heavy mass.", "The remaining notes are on the crystal's structure and ground state.", "r²SCAN can choose the wrong magnetic order, or give one to a crystal that really has none."], "caution": "Some of these results are doubtful; see the notes after them.", "structure": {"cell": {"a": 7.211, "b": 7.183, "c": 10.086}, "sites": [["Cu", "4e", 0, 0.25, 0.6201], ["Cr", "4a", 0, 0, 0], ["Hf", "4c", 0.25, 0.25, 0.25], ["S", "8h", 0, 0.0028, 0.2425], ["S", "8i", 0.2301, 0.25, 0.9995]], "relaxed_in": "r²SCAN", "starting_structure": "a calculated one from the Materials Project"}, "values": {"electron_mass_mₑ": 0.36, "electron_masses_by_direction_mₑ": {"along b": 0.25, "along a": 0.35, "along c": 0.74}, "electron_density_of_states_mass_mₑ": 0.35, "effective_density_of_conduction_states_at_300_K_per_cm3": 5.3e+18, "distance_to_the_next_conduction_band_of_its_spin_eV": 0.2, "hole_mass_mₑ": 0.83, "hole_masses_by_direction_mₑ": {"along a": 0.72, "along b": 0.89, "along c": 0.91}, "hole_density_of_states_mass_mₑ": 1.3, "effective_density_of_valence_states_at_300_K_per_cm3": 3.7e+19, "distance_to_the_next_valence_band_of_its_spin_eV": 0.0}, "ground_state": {"method": "r²SCAN", "program": "dft", "energy_above_hull_meV_per_atom": 0, "magnetic_order": "antiferromagnetic"}, "notes_on_the_results": {"notes": ["The gap of these bands, 0.48 eV, is well under HSE06's, 1.11, but HSE06 can overstate the gaps of such compounds, so either may be the nearer.", "The real crystal may be a metal, without these band edges.", "The magnetic cell is twice as large as the crystal's primitive cell. That folds the bands, so the next band can be the same one, brought from another wavevector.", "The remaining notes are on the crystal's structure and ground state.", "Without a U, the gap in r²SCAN of a compound with moments on an open d shell can be several times too narrow."]}, "run_times": {"this_property": ["r²SCAN single point with band energies, 8 runs (28 atoms, 72 k-points, spin-polarised): from 36 s (bands at 26 k-points) to 1.8 min (bands at 252 k-points) on 16 vCPUs (AMD EPYC), summing to 12 min.", "BoltzTraP2, band interpolation and Boltzmann transport (28 atoms, 16 bands, 625 irreducible k-points): 15 s on 4 vCPUs (AMD EPYC).", "Together these used 3.2 vCPU-hours."]}}